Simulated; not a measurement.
{"formula": "Rb2PdRh2S4", "space_group": "Fmmm", "property": "electric field gradients and quadrupole couplings", "method": {"name": "r²SCAN", "program": "dft", "known_error": "In our tests on 74 crystals, none a known magnet or with a U, 83 quadrupole couplings lay typically 10% from the measured ones, but small ones can be far off, and in four salts with nearly degenerate d orbitals Fe's Mössbauer splittings were mostly 1.6 to 3 times too large."}, "notes": ["The gradients are for atoms at rest. Vzz is the tensor's principal value of largest size. A coupling is the size of eQVzz/h, for the isotope's tabulated quadrupole moment Q (Stone, IAEA, INDC(NDS)-0833, 2021).", "The gradients are those of the magnetic state, whose order, uneven filling of the orbitals or slight distortion can give a site a gradient or an asymmetry that the structure's symmetry forbids. Where it makes a site's atoms differ, the largest is given. An NQR line leaves out the hyperfine field of that order, which would split it.", "The remaining notes are on the crystal's structure and ground state.", "r²SCAN can choose the wrong magnetic order, or give one to a crystal that really has none."], "caution": "The crystal's structure or ground state is in some doubt; see the notes after the results.", "values": {"sites": {"Rb": {"Vzz_1e21_V_per_m2": -2.71, "asymmetry": 0.01, "Vzz_axis": "along b (towards a neighbouring S)", "isotope": "87Rb", "quadrupole_coupling_size_MHz": 8.76, "highest_NQR_line_MHz": 4.38}, "Pd": {"Vzz_1e21_V_per_m2": null}, "Rh": {"Vzz_1e21_V_per_m2": -6.6, "asymmetry": 0.18}, "S": {"Vzz_1e21_V_per_m2": 5.44, "asymmetry": 0.56, "isotope": "33S", "quadrupole_coupling_size_MHz": 9.13, "highest_NQR_line_MHz": 4.8}}}, "structure": {"cell": {"a": 6.006, "b": 10.578, "c": 13.76}, "sites": [["Rb", "8i", 0, 0, 0.3418], ["Pd", "4a", 0, 0, 0], ["Rh", "8e", 0.25, 0.25, 0], ["S", "16m", 0, 0.1666, 0.1133]], "relaxed_in": "r²SCAN", "starting_structure": "a calculated one from the Open Quantum Materials Database"}, "ground_state": {"method": "r²SCAN", "program": "dft", "energy_above_hull_meV_per_atom": 27, "magnetic_order": "antiferromagnetic"}, "notes_on_the_results": {"notes": ["In 10²¹ V/m², Vzz comes out as +8.48 (asymmetry 0.49) at Pd. That isn't given as a value, since it's what is left of large parts that cancel, on which our codes have disagreed.", "The remaining notes are on the crystal's structure and ground state.", "Calculated moments can open a gap as narrow as this crystal's in one that is really a metal, as r²SCAN's do in TaSe₂, though a real gap may also be wider.", "The ground state leaves out spin–orbit coupling, which is strong on Rh, and can change or remove the moments, and with them the order and any gap."]}, "run_times": {"this_property": ["r²SCAN single point with electric field gradients (18 atoms, 108 k-points, spin-polarised): 52 s on 16 vCPUs (Intel Xeon)."]}}